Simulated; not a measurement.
{"formula": "Mg4CdS5", "space_group": "I-4m2", "property": "point defect", "of": {"defect": "interstitial Mg"}, "method": {"name": "HSE06 supercell at one k-point, with the atoms held where r²SCAN left them after a search in PBEsol, and corrected for its size", "program": "VASP 6.6.1, with our DFT code for the band gap and the permittivities, and pydefect 0.10.1 for the correction", "known_error": "This sort of defect wasn't checked systematically, but donors' levels deeper than 0.1 eV were 0.3 eV from measured ones on average, and anion vacancies' 0.5 eV."}, "notes": ["Charges from +2 to 0 were calculated, in a supercell of 90 atoms whose images lie 12.1 Å apart. There, at one mean-value k-point, away from Γ, VASP relaxed six defect structures with PBEsol, and then, with r²SCAN, the best at each charge that the defect held. A relaxation stops, often at its first step in the second functional, once it is predicted to gain under 4 meV more in the first or 8 meV in the second, and that gain is counted. One that runs out of steps may have up to 50 meV left. The size correction (after Kumagai and Oba) uses a static permittivity of 6.7 to 6.8 by axis.", "Only its likeliest places were calculated, so a lower one may have been missed. Only the nearest neighbours are listed, so longer bonds may be left out.", "The remaining notes are on the crystal's structure and ground state.", "The gap in r²SCAN is typically 20 to 30% too narrow, by our tests."], "caution": "Some of these results are doubtful; see the notes after them.", "values": {"host_band_gap_eV": 3.74, "stable_charges": null, "transition_levels": [{"charges": "+2/+1", "above_valence_band_eV": null, "below_conduction_band_eV": null}, {"charges": "+1/0", "above_valence_band_eV": null, "below_conduction_band_eV": null}]}, "structure": {"cell": {"a": 4.037, "c": 28.479}, "sites": [["Mg", "4e", 0, 0, 0.2009], ["Mg", "4e", 0, 0, 0.3974], ["Cd", "2a", 0, 0, 0], ["S", "2c", 0, 0.5, 0.25], ["S", "4f", 0, 0.5, 0.054], ["S", "4f", 0, 0.5, 0.6518]], "relaxed_in": "r²SCAN", "starting_structure": "a calculated one, made by putting other elements into a structure from the Materials Project or the Crystallography Open Database and relaxing it with the learned potential PET-OMat"}, "ground_state": {"method": "r²SCAN", "program": "our DFT code", "energy_above_hull_meV_per_atom": 27, "magnetic_order": "none"}, "notes_on_the_results": {"notes": ["VASP then ran HSE06 on two of the defect's structures and on the perfect cell, with the atoms held. Those are the states that were stable in r²SCAN or might become so, and the hybrid hasn't tested any other charge. The valence-band top is the perfect cell's highest level, moved by r²SCAN's step from its k-point to the true top, and the gap of 3.7 eV is HSE06's by our DFT code.", "As the Fermi level rises through the gap, the defect's charge seems to go from +2 to +1, then 0. (+2/+1) isn't settled: at a charge of +1, the study in r²SCAN, with self-interaction taken out, traps its electron, and the hybrid binds it less than that study does, and by under 0.6 eV if at all, on a structure from that study. (+1/0) isn't settled: at a charge of +1, the study in r²SCAN, with self-interaction taken out, traps its electron, and the hybrid binds it less than that study does, and by under 0.6 eV if at all, on a structure from that study. It isn't known whether the defect can turn negative.", "Counting from the valence-band top, the study from r²SCAN's energies, in the same gap, has (+2/+1) at 2.74 eV; (+1/0) not settled. That study's energy at a charge of +1 isn't plain r²SCAN's, whose self-interaction tends to spread a carrier. The trapped electron's energy is taken from its orbital, as calculated in the same structure without that carrier. Not all of that study's levels are settled.", "At a charge of +2, it has 4 S at 2.42 Å.", "With self-interaction taken out, the study in r²SCAN traps an electron 1.00 eV from the conduction-band bottom, at a charge of +1. Methods can differ by half an eV or more on such a carrier, even on one structure.", "These further numbers aren't settled. A state at a charge of +1 isn't counted, since a carrier is bound less than in r²SCAN with its self-interaction taken out. If it is counted, then by HSE06's own states, at +2 and +1, (+2/+1) lies 0.43 eV below the conduction-band bottom.", "HSE06 often makes so wide a gap too narrow, by a few tenths of an eV or, in the widest, by over 2 eV, so levels may lie further from one edge or both than is given, and one just inside the true gap may be missed.", "The remaining notes are on the crystal's structure and ground state.", "Another structure of this formula, one from Alexandria in space group P3m1, lies 6 meV per atom below the crystal."]}, "run_times": {"this_property": ["Our DFT code, r²SCAN single point (10 atoms, 49 k-points): 7 s on 4 vCPUs (AMD EPYC).", "Our DFT code, HSE06 single point (10 atoms, 25 k-points): 17 s on 16 vCPUs (AMD EPYC).", "Our DFT code, r²SCAN single point with band energies (10 atoms, 81 k-points, bands at 4 k-points): 8 s on 4 vCPUs (AMD EPYC).", "Our DFT code, r²SCAN DFPT Γ-point phonons, permittivity and Born charges with their ground state (10 atoms, 49 k-points, further k-points of its own for the field's response): 24 s on 16 vCPUs (AMD EPYC).", "pydefect, finite-size charge corrections, 11 runs: 2 to 8 s each on 4 vCPUs (AMD EPYC), summing to 40 s.", "Its runs, timed or not, include those on the perfect crystal, and the semilocal search for the defect's structures."]}}